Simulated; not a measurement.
{"formula": "Sc2PuI6", "space_group": "C2/m", "property": "band gap", "method": {"name": "HSE06, without phonons or spin–orbit coupling", "program": "dft", "known_error": "We have no test on such magnets, and in our tests on four magnetic dioxides of actinides HSE06 missed the measured gap by 0.3 eV on average."}, "notes": ["Whether the gap is direct is judged in the zone of the magnetic cell, which is twice as large as the crystal's primitive cell and folds its bands.", "Spin–orbit coupling, which is left out, splits the 5f bands of plutonium, and may change this gap markedly.", "HSE06 with spin–orbit coupling isn't set up here for magnets.", "The remaining notes are on the crystal's structure and ground state.", "A partly filled 5f shell has several states in r²SCAN, and a calculation can end in one that is up to 0.1 eV per atom above the lowest, with another gap and another ranking of the magnetic orders.", "r²SCAN puts the filled 5f levels of plutonium too high and the empty ones too low, so the real gap may be much wider than r²SCAN's, as it was by 1.5 to 2 eV in our tests of three dioxides.", "The ground state's band edges weren't searched for again with spin–orbit coupling, so its gap with that may be too wide. The ground state's two gaps alone don't show whether spin–orbit coupling has inverted the bands.", "r²SCAN+rVV10 can choose the wrong magnetic order, or give one to a crystal that really has none."], "caution": "The crystal's structure or ground state is in some doubt; see the notes after the results.", "values": {"band_gap_eV": 0.5, "gap_type": "indirect", "least_direct_gap_eV": 0.56, "band_gap_with_spin_orbit_eV": null}, "structure": {"cell": {"a": 16.379, "b": 4.037, "c": 10.239, "beta": 111.97}, "sites": [["Sc", "4i", 0.3499, 0, 0.6972], ["Pu", "2a", 0, 0, 0], ["I", "4i", 0.0234, 0, 0.3201], ["I", "4i", 0.2939, 0, 0.3715], ["I", "4i", 0.3483, 0, 0.9786]], "relaxed_in": "r²SCAN+rVV10", "starting_structure": "a calculated one from the Alexandria database"}, "ground_state": {"method": "r²SCAN+rVV10", "program": "dft", "energy_above_hull_meV_per_atom": 9, "band_gap_eV": 0.13, "band_gap_with_spin_orbit_eV": 0.19, "magnetic_order": "antiferromagnetic", "kind_of_order_is_decided_in_this_method": false}, "notes_on_the_results": {"notes": ["The remaining notes are on the crystal's structure and ground state.", "The ground state's moments on plutonium are the spins alone, without the orbital moments that spin–orbit coupling brings. The real moments on plutonium, and their order, may be quite different, or they may vanish.", "The magnetic order is undecided, since the lowest states are too close to rank with confidence."]}, "run_times": {"this_property": ["HSE06 single point with band energies, 2 runs (18 atoms, 12 k-points, spin-polarised): 30 min (bands at 5 k-points) and 39 min (bands at 4 k-points) on 16 vCPUs.", "HSE06 single point with band energies (18 atoms, 12 k-points, bands at 4 k-points, spin-polarised): 6.7 min on 32 vCPUs (AMD EPYC).", "PBEsol+U single point, 2 runs (18 atoms, 12 k-points, spin-polarised): 39 s to 5.6 min each on 4 vCPUs (Intel Xeon).", "PBEsol+U search for the lowest filling of the orbitals (18 atoms, 12 k-points, spin-polarised, light settings): 2.3 min on 4 vCPUs (Intel Xeon).", "Together these used 22 vCPU-hours."]}}